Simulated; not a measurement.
{"formula": "Li2Ag3PuO6", "space_group": "C2/m", "property": "relaxed structure and formation energy", "method": {"name": "r²SCAN", "program": "dft", "known_error": "On compounds of Pa to Cm in our tests, with or without rVV10, it missed over 50 measured formation enthalpies by 0.07 to 0.08 eV per atom and 147 volumes by 2.2% on average."}, "notes": ["A learned potential took the relaxation's first steps, and DFT finished it. No distortion of lower symmetry was looked for, except any that an order of spins or orbitals brings, so the crystal may be unstable against one.", "The values with spin–orbit coupling rest on a further run, with no atom moved and the spins started along c. All the others leave it out. With Pa to Cm we haven't tested the coupling's effect on the formation energy against measurement, and it can differ much between functionals and between programs.", "The hull is built from a list of measured and predicted phases of these elements, in the same method. Most of those were relaxed by a learned potential and then loosely by DFT, which in a few left the potential's cell as it was.", "In our tests the cohesive energies of 22 transition metals missed by 0.4 eV per atom on average, and a compound carries its elements' errors in proportion.", "In our tests the cohesive energies of Th to Cm missed by up to 1 eV per atom.", "The density takes Pu's mass number as 244.", "A label such as Ag1 counts that element's sites, in the structure's order.", "The formation energy is relative to bcc Li, fcc Ag, distorted δ-Pu (not its usual form, antiferromagnetic in r²SCAN, unlike the real metal) and O₂ molecules.", "Our list of phases has no other structure of this formula, so none was compared.", "A partly filled 5f shell has several states in r²SCAN, and a calculation can end in one that is up to 0.1 eV per atom above the lowest, with another gap and another ranking of the magnetic orders.", "The moments on plutonium are the spins alone, without the orbital moment, which opposes the spin and is usually as large or larger. The real moments on plutonium, and their order, may be quite different, or they may vanish.", "Plutonium has no stable isotope, so this crystal is radioactive.", "With spin–orbit coupling a gap in r²SCAN is usually too narrow, so it needn't be nearer the real one than the gap without.", "r²SCAN can choose the wrong magnetic order, or give one to a crystal that really has none."], "caution": "Some of these results are doubtful; see the notes after them.", "structure": {"cell": {"a": 5.341, "b": 9.221, "c": 6.505, "beta": 106.01}, "sites": [["Li", "4g", 0, 0.1668, 0], ["Ag", "2c", 0, 0, 0.5], ["Ag", "4h", 0, 0.3363, 0.5], ["Pu", "2b", 0, 0.5, 0], ["O", "4i", 0.1243, 0, 0.8287], ["O", "8j", 0.1011, 0.3399, 0.8287]], "relaxed_in": "r²SCAN", "before_relaxation": {"source": "a calculated one from the Alexandria database", "space_group": "C2/m", "cell": {"a": 5.446, "b": 9.407, "c": 6.573, "beta": 106.01}, "sites": [["Li", "4g", 0, 0.1668, 0], ["Ag", "2c", 0, 0, 0.5], ["Ag", "4h", 0, 0.3375, 0.5], ["Pu", "2b", 0, 0.5, 0], ["O", "4i", 0.1279, 0, 0.8293], ["O", "8j", 0.1001, 0.3415, 0.8293]]}}, "values": {"formation_energy_eV_per_atom": -1.558, "energy_above_hull_meV_per_atom": 0, "cohesive_energy_eV_per_atom": 4.23, "band_gap_eV": 1.04, "gap_is_direct": true, "least_direct_gap_eV": 1.04, "density_g_per_cm3": 7.31, "volume_Å3_per_atom": 12.83, "magnetic_order": "ferromagnetic", "kind_of_order_is_decided_in_this_method": false, "net_moment_μB_per_formula_unit": 1.0, "formation_energy_with_spin_orbit_eV_per_atom": -1.61, "band_gap_with_spin_orbit_eV": 0.93, "dimensions_of_bonding": 3, "is_polar": false, "nearest_neighbours_Å": {"Pu–O": 2.01, "Ag–O": 2.06, "Li–O": 2.1}, "neighbours": {"Li": "6 O (2 at 2.10, 2 at 2.11 and 2 at 2.12 Å) [LiO₆ octahedron, angles 81 to 97°]", "Ag1": "2 O at 2.06 Å (180° apart) and 6 Ag (4 at 3.07 and 2 at 3.10 Å)", "Ag2": "2 O at 2.06 Å (178° apart) and 6 Ag at 3.02 to 3.11 Å", "Pu": "6 O at 2.01 Å [PuO₆ octahedron, angles 86 to 94°]", "O1": "1 Pu at 2.01 Å, 1 Ag at 2.06 Å and 2 Li at 2.11 Å", "O2": "1 Pu at 2.01 Å, 1 Ag at 2.06 Å and 2 Li at 2.10 and 2.12 Å"}, "shortest_distances_of_other_pairs_Å": {"Li–Pu": 3.07, "Li–Li": 3.08, "Ag–Pu": 3.59, "Li–Ag": 3.59}, "lowest_mixture_of_other_formulas": [{"formula": "Li2PuO4", "space_group": "Pnma", "share_of_atoms": 0.583, "formation_energy_eV_per_atom": -2.549, "structure_is_by_analogy": true}, {"formula": "Ag2O", "space_group": "Pn-3m", "share_of_atoms": 0.25, "formation_energy_eV_per_atom": -0.148, "structure_is_from": "the Materials Project"}, {"formula": "AgO", "space_group": "P2_1/c", "share_of_atoms": 0.167, "formation_energy_eV_per_atom": -0.156, "structure_is_from": "the Materials Project"}], "energy_above_that_mixture_meV_per_atom": -8}, "notes_on_the_results": {"notes": ["Another state ties with parallel spins, which are shown by convention.", "The lowest orders that were compared lie within 1 meV per magnetic atom of each other, so in this method the crystal would order only below about 10 K, if at all, unless other pairs of spins couple more strongly.", "Through its 6 O, Li shares edges with 3 Li and 3 Pu. Through its 6 O, Pu shares edges with 6 Li. That count leaves out Ag.", "The relaxed crystal is itself among the listed phases, one from Alexandria.", "The magnetic order is undecided, since the lowest states are too close to rank with confidence.", "The gap depends on the order: in r²SCAN and on the same k-points, another state, with opposed spins and no net moment, has a gap that is 0.11 eV wider.", "The band gap is direct, at the zone-boundary point k = (0, 1, 0). Both edges of the gap belong to the majority spin. The valence bands are as high at Γ, to within 0.01 eV. r²SCAN puts the filled 5f levels of plutonium too high and the empty ones too low, so the real gap may be much wider than r²SCAN's, as it was by 1.5 to 2 eV in our tests of three dioxides. Here k is in the reciprocal axes of the conventional cell."]}, "run_times": {"relaxation_and_ground_state": ["The learned potential PET-OMat, first guess at the structure, which DFT may not use (12 atoms): 12 s on 4 vCPUs (AMD EPYC).", "r²SCAN single point, 7 runs (12 atoms): from 12 s (63 k-points, light settings) to 66 s (90 k-points, spin-polarised, light settings) on 4 vCPUs (Intel Xeon), summing to 5.0 min.", "r²SCAN single point, 14 runs (spin-polarised): from 8 s to 55 s (both of those: 24 atoms, 40 k-points, light settings) on 16 vCPUs, summing to 6.0 min.", "r²SCAN relaxation (12 atoms, 63 k-points, spin-polarised, 5 steps): 18 s on 16 vCPUs (AMD EPYC).", "r²SCAN single point with band energies, 2 runs (12 atoms, 294 k-points, spin-polarised): 19 s (bands at 137 k-points) and 61 s (bands at 49 k-points) on 16 vCPUs.", "r²SCAN single point with band energies (12 atoms, 45 k-points, bands at 14 k-points, spin-polarised): 34 s on 4 vCPUs (Intel Xeon).", "r²SCAN+SOC single point with band energies, 2 runs (12 atoms, 45 k-points): 44 s (bands at 14 k-points) and 4.6 min (with a search for the band edges over many further k-points) on 16 vCPUs (Intel Xeon).", "Together these used 3.8 vCPU-hours."]}}